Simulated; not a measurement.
{"formula": "La2ZnAl", "space_group": "Pmm2", "property": "relaxed structure and formation energy", "method": {"name": "r²SCAN", "program": "dft", "known_error": "On alloys and other crystals with few anions or none in our tests, it missed measured formation enthalpies by 0.05 eV per atom and volumes by 1.5% on average. Its competing phases and elements may have used any of our builds. Put on one zero, their energies agreed within 0.13 meV per atom in nine of ten, but about one magnetic run in fifty ended in another state."}, "notes": ["The hull is built from a list of measured and predicted phases of these elements, in the same method. Most of those were relaxed by a learned potential and then loosely by DFT, which in a few left the potential's cell as it was.", "The states at the Fermi level are averaged over about 0.1 eV.", "A label such as La1 counts that element's sites, in the structure's order.", "The formation energy is relative to double hcp La, hcp Zn and fcc Al."], "caution": "Some of these results are doubtful; see the notes after them.", "structure": {"cell": {"a": 3.815, "b": 5.008, "c": 5.471}, "sites": [["La", "1a", 0, 0, 0], ["La", "1b", 0, 0.5, 0.3863], ["Zn", "1c", 0.5, 0, 0.535], ["Al", "1d", 0.5, 0.5, 0.8613]], "relaxed_in": "r²SCAN", "before_relaxation": {"source": "a calculated one from the Alexandria database", "space_group": "Pmm2", "cell": {"a": 3.77, "b": 5.329, "c": 5.374}, "sites": [["La", "1a", 0, 0, 0], ["La", "1b", 0, 0.5, 0.4661], ["Zn", "1c", 0.5, 0, 0.5121], ["Al", "1d", 0.5, 0.5, 0.9599]]}}, "values": {"formation_energy_eV_per_atom": -0.361, "energy_above_hull_meV_per_atom": 37, "cohesive_energy_eV_per_atom": 3.59, "band_gap_eV": 0.0, "states_at_fermi_level_per_eV_per_atom": 0.76, "unenhanced_sommerfeld_coefficient_mJ_per_K2_per_mol_of_atoms": 1.79, "density_g_per_cm3": 5.88, "volume_Å3_per_atom": 26.13, "magnetic_order": "none", "dimensions_of_bonding": 3, "is_polar": true, "nearest_neighbours_Å": {"Zn–Al": 3.08, "La–Zn": 3.18, "La–Al": 3.22}, "neighbours": {"La1": "4 Zn (2 at 3.18 and 2 at 3.49 Å), 4 Al at 3.24 Å and 4 La (2 at 3.28 and 2 at 3.81 Å)", "La2": "4 Al (2 at 3.22 and 2 at 3.45 Å), 4 Zn at 3.25 Å and 4 La (2 at 3.28 and 2 at 3.81 Å)", "Zn": "2 Al at 3.08 Å and 8 La (2 at 3.18, 4 at 3.25 and 2 at 3.49 Å)", "Al": "2 Zn at 3.08 Å and 8 La (2 at 3.22, 4 at 3.24 and 2 at 3.45 Å)"}, "shortest_distances_of_other_pairs_Å": {"Zn–Zn": 3.81, "Al–Al": 3.81}, "lowest_mixture_of_other_formulas": [{"formula": "LaAl", "space_group": "Cmcm", "share_of_atoms": 0.5, "formation_energy_eV_per_atom": -0.466, "structure_is_from": "the Materials Project"}, {"formula": "LaZn", "space_group": "Pm-3m", "share_of_atoms": 0.5, "formation_energy_eV_per_atom": -0.329, "structure_is_from": "the Materials Project"}], "energy_above_that_mixture_meV_per_atom": 37}, "notes_on_the_results": {"notes": ["DFT reaches this structure both by itself and after a learned potential has taken the relaxation's first steps. No distortion of lower symmetry was looked for, except any that an order of spins or orbitals brings, so the crystal may be unstable against one.", "The crystal's relaxation moved far from the starting structure.", "Another structure of this formula, one built by analogy with a form of Pm₂ZnAl, in space group Fm-3m, lies 6 meV per atom above the crystal.", "No lower state came from starting with parallel or opposed spins."]}, "run_times": {"relaxation_and_ground_state": ["The learned potential PET-MAD, first guess at the structure, which DFT may not use (4 atoms): 11 s on 4 vCPUs (Intel Xeon).", "r²SCAN single point, 17 runs: from 12 s (4 atoms, 336 k-points, light settings) to 69 s (8 atoms, 192 k-points, spin-polarised, light settings) on 4 vCPUs (Intel Xeon), summing to 8.4 min.", "r²SCAN relaxation, 3 runs (4 atoms): from 10 s (144 k-points, 3 steps) to 21 s (128 k-points, 9 steps) on 4 vCPUs (Intel Xeon), summing to 52 s.", "r²SCAN relaxation (4 atoms, 1,944 k-points, 6 steps): 22 s on 16 vCPUs (AMD EPYC).", "r²SCAN single point with band energies (4 atoms, 420 k-points, bands at 355 k-points): 20 s on 4 vCPUs (Intel Xeon).", "Together these used 45 vCPU-minutes."]}}